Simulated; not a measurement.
{"formula": "ZrMnPt2", "space_group": "I4/mmm", "property": "altermagnetism and spin splitting", "method": {"name": "r²SCAN", "program": "dft", "known_error": "Its classing of a given order agreed with a second analysis for all 137 antiferromagnets in our tests, so it is as sure as the calculated order and structure."}, "notes": ["The values leave out spin–orbit coupling.", "The remaining notes are on the crystal's structure and ground state.", "r²SCAN can give a metal moments that are too large, or that the real one lacks, and can choose the wrong order."], "values": {"is_altermagnet": false, "largest_spin_moment_within_a_sphere_μB": 4.11}, "structure": {"cell": {"a": 4.124, "c": 7.765}, "sites": [["Zr", "2a", 0, 0, 0], ["Mn", "2b", 0, 0, 0.5], ["Pt", "4d", 0, 0.5, 0.25]], "relaxed_in": "r²SCAN", "starting_structure": "a calculated one from the Alexandria database"}, "ground_state": {"method": "r²SCAN", "program": "dft", "energy_above_hull_meV_per_atom": 74, "magnetic_order": "antiferromagnetic"}, "notes_on_the_results": {"notes": ["In the calculated order, spins are parallel out to 4.12 Å, and opposed in all of the Mn–Mn pairs at 4.86 Å and in none at 5.83 Å. The real crystal's pattern can be another.", "It isn't an altermagnet, since a translation takes one spin's atoms to the other's, which makes the two spins' bands the same at every k-point. None of the orders that were searched is one."]}}